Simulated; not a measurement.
{"subject": "Diffusion of one Hf adatom at an A step (with a square microfacet) of Os(0001)", "series": ["Adatoms at an A step (with a square microfacet) of Os(0001), in which the adatom changes", "Hf adatoms at an A step (with a square microfacet) of metals' close-packed faces, in which the substrate's metal changes"], "substrate": "The cell has Os₁₀₈ and one adatom, in 8.19 × 19.40 Å at 90°, and is 24.6 Å high. It was cut from the hcp crystal (a = 2.731 Å in r²SCAN+rVV10, and r²SCAN+rVV10's c/a of 1.578), with close-packed rows along x, and its lowest 54 atoms are held. The slab is the vicinal (1 0 -1 8) face, whose straight steps have no kinks and lie only four or five rows apart. The clean slab was relaxed in each semilocal method, also from one random shake, which found nothing lower by over 0.02 eV. No other reconstruction was tried, whatever the real face does.", "method": {"r²SCAN+rVV10": "Plane-wave PAW in the DFT code, with a cutoff of 570 eV (the middle of a smooth one), 4 × 2 k-points shifted off Γ, Gaussian smearing of 0.15 eV extrapolated to zero, and a dipole correction. Sites and saddles were run without spin, unless a test of each found a lower magnetic state. Each site and saddle is converged to 0.03 eV/Å on DFT's own forces, and each saddle's DFT curvature along its path is negative or nearly zero, unless a doubt says otherwise. Forces had an SCF tolerance of 1e-6 eV an atom, which is looser than the default. Each energy had the default, and the program's search for lower electronic states.", "PBEsol": "Converged in the same way at its own lattice constant (-0.1%), with a cutoff of 420 eV. Its points began at r²SCAN+rVV10's, and it had no search of its own for other sites or paths.", "RPBE": "Converged in the same way at its own lattice constant (+1.2%), with a cutoff of 420 eV. Its points began at r²SCAN+rVV10's, and it had no search of its own for other sites or paths.", "search": "The learned potential PET-MAD-S v1.6.0, corrected to this case's 31 r²SCAN+rVV10 points, proposed the structures. From 18 unlike places it found 8 sites and traced 7 paths between sites, and 3 exchanges with one surface atom, of which DFT followed the lowest if it came within about 0.6 eV of the hops. Every energy here is DFT's, but which sites a saddle joins, and the stability of each point in other directions, rest on that corrected potential.", "left_out": "The energies have no zero-point or thermal part, and no spin–orbit coupling. The cell is neutral, and the surface has no defects but those named."}, "known_errors": ["Against 5 measured barriers along steps, r²SCAN+rVV10's median error is 35% (0.27 eV), and against 10 measured Ehrlich–Schwoebel barriers it is 0.15 eV (120% of their mean size), with 0.68 eV the worst. PBEsol's are 39% and 136%, and RPBE's 30% and 98%. Always guessing the median measured value would err by 18% and 0.05 eV (44%), so both miss our marks. It was noticed afterwards that one measured descent probably counts from a trap at the step's brink. Counted so, r²SCAN+rVV10's median error falls to 0.10 eV (85%), which still misses. Real steps have kinks, at which descent can be easier. On flat faces, mostly of metals, r²SCAN+rVV10's barriers have a median error of 26% against 87 measurements, which misses our mark of 20%.", "Against 26 measured adsorption energies of metal atoms, nearly all on metals, r²SCAN+rVV10's median error is 26% (0.53 eV; always guessing the measured median gives 15%), and it binds too strongly in 21. That misses our mark of 10%.", "A harder search from other starts, begun on another potential, was made for 7 random cases of this sort (1 slower one had not ended, and may do worse). It changed none of 27 barriers by over 0.03 eV, and 1 more had a value in only one of the searches. Rearranged structures are only met by chance, and it met one over 0.1 eV below the usual search's lowest in none of those cases.", "In 4 random cases at steps, one more layer with a finer k-mesh and more vacuum changed barriers by a mean of 0.02 eV (4% of their mean size) and at most 0.05 eV, and adsorption energies by a mean of 0.01 eV (1% or less of their mean size) and at most 0.01 eV. It changed one case's Ehrlich–Schwoebel barriers by more, from +0.09 to -0.06 eV by a hop, and from -0.07 to -0.16 by exchange. Wider terraces weren't tried. "], "meanings": "An adsorption energy is from the clean slab and the free atom, and is negative where the atom binds. The terrace's hop runs along the step, between the first and second rows behind the edge's own. A barrier for descending counts from the lowest site at the brink, or from the terrace's if the brink has none. An Ehrlich–Schwoebel barrier is the descent's saddle less that of the terrace's hop. In an exchange the adatom takes the place of an atom of the edge, and pushes it out to the step's foot. Exchange on the terrace and along the foot isn't covered, though on some (100) faces it is the terrace's easier move.", "doubts": ["Some of these results are doubtful; see the notes after them."], "energies_eV": {"barrier for hopping on the terrace": {"r²SCAN+rVV10": 0.416, "PBEsol": 0.402, "RPBE": 0.387}, "barrier for hopping along the step's foot": {"r²SCAN+rVV10": 0.816, "PBEsol": 0.812, "RPBE": 0.769}, "barrier for descending by a hop": {"r²SCAN+rVV10": 0.817, "PBEsol": 0.822, "RPBE": 0.724}, "barrier for descending by exchange": {"r²SCAN+rVV10": 0.967, "PBEsol": 1.028, "RPBE": 0.917}, "adsorption energy at the step's foot": {"r²SCAN+rVV10": -8.963, "PBEsol": -9.18, "RPBE": -7.811}}, "agreement_between_methods": ["The barrier for hopping along the step's foot spans 0.047 eV among these 3 methods, or 6% of their mean size.", "The adsorption energy at the step's foot spans 1.369 eV among these 3 methods, or 16% of their mean size.", "Of descent by a hop and descent by exchange, descent by a hop is lower in r²SCAN+rVV10, PBEsol and RPBE.", "They agree on the sign of each energy that more than one of them gives."], "rates_per_second": {"about": "At 25, 100, 250 and 400 °C, for crossing one copy of that saddle from the site that its barrier counts from, by transition-state theory with no tunnelling or recrossing. Every method takes r²SCAN+rVV10's prefactors, which treat the adatom alone, on a held slab, as a quantum harmonic oscillator. The prefactors haven't been checked against measurements, and an error of 0.1 eV in a barrier changes a rate 49-fold at 25 °C and 5.6-fold at 400 °C.", "hopping on the terrace": {"prefactor": "2.0e12, 2.0e12, 2.0e12, 2.0e12 (from vibrations of 2.3, 2.4 and 5.5 THz at the site, and 2.9 and 5.4 THz across the saddle)", "r²SCAN+rVV10": "1.8e5, 4.7e6, 1.9e8, 1.5e9", "PBEsol": "3.1e5, 7.3e6, 2.6e8, 1.9e9", "RPBE": "5.6e5, 1.2e7, 3.7e8, 2.5e9", "fastest_over_slowest": "3.1, 2.5, 1.9, 1.6"}, "hopping along the step's foot": {"prefactor": "2.5e12, 2.5e12, 2.5e12, 2.5e12 (from vibrations of 2.1, 2.6 and 4.6 THz at the site, and 2.1 and 5.0 THz across the saddle)", "r²SCAN+rVV10": "4.1e-2, 2.4e1, 3.5e4, 2.0e6", "PBEsol": "4.7e-2, 2.7e1, 3.8e4, 2.1e6", "RPBE": "2.5e-1, 1.0e2, 9.8e4, 4.4e6", "fastest_over_slowest": "6.2, 4.3, 2.8, 2.2"}, "descending by a hop": {"prefactor": "2.3e12, 2.3e12, 2.3e12, 2.3e12 (from vibrations of 2.1, 2.4 and 5.3 THz at the site, and 2.4 and 5.1 THz across the saddle)", "r²SCAN+rVV10": "3.5e-2, 2.1e1, 3.1e4, 1.7e6", "PBEsol": "2.9e-2, 1.8e1, 2.7e4, 1.6e6", "RPBE": "1.3e0, 3.8e2, 2.4e5, 8.6e6", "fastest_over_slowest": "45, 21, 8.8, 5.4"}, "descending by exchange": {"prefactor": "2.0e12, 2.0e12, 2.0e12, 2.0e12 (assumed to be that for hopping on the terrace, so these rates may be tenfold off or more)", "r²SCAN+rVV10": "8.8e-5, 1.7e-1, 9.5e2, 1.1e5", "PBEsol": "8.2e-6, 2.6e-2, 2.4e2, 3.9e4", "RPBE": "6.2e-4, 8.1e-1, 2.9e3, 2.7e5", "fastest_over_slowest": "75, 32, 12, 6.8"}}, "sites_and_saddles_in_r²SCAN+rVV10": {"terrace site": {"nearest_neighbours_A": "1 Os at 2.54, 1 Os at 2.55, 1 Os at 2.56", "distance_beyond_the_edge's_row_A": -3.03, "height_over_the_edge's_row_A": 2.01, "most_displaced_atom_of_the_slab": "Os, by 0.09 Å", "adatom's_Bader_charge_e": 1.28, "adatom's_Hirshfeld_moment_muB": 0.01, "cell's_moment_muB": 1.33, "change_in_the_work_function_eV": -0.75, "atoms_around_the_adatom_A": "Hf 0.00 0.00 0.00; Os 0.00 -1.18 -2.25; Os -1.43 1.27 -1.70; Os 1.43 1.27 -1.70; Os 0.00 3.45 -1.29; Os 2.75 -1.10 -2.27; Os -2.75 -1.10 -2.27; Os 0.00 0.92 -3.98"}, "saddle on the terrace": {"energy_over_the_terrace_site_eV": 0.416, "nearest_neighbours_A": "2 Os at 2.47, 1 Os at 2.90", "distance_beyond_the_edge's_row_A": -3.49, "height_over_the_edge's_row_A": 2.02, "most_displaced_atom_of_the_slab": "Os, by 0.11 Å", "adatom's_Bader_charge_e": 1.28, "adatom's_Hirshfeld_moment_muB": 0.0, "cell's_moment_muB": 1.16, "change_in_the_work_function_eV": -0.72, "adatom's_rough_share_of_the_motion_along_the_path": 0.95, "atoms_around_the_adatom_A": "Hf 0.00 0.00 0.00; Os -0.90 -0.73 -2.18; Os 0.57 1.77 -1.63; Os 1.87 -0.67 -2.12; Os -2.22 1.69 -1.62; Os 0.50 -2.93 -2.71; Os 3.27 1.70 -1.67; Os -0.85 3.92 -1.21"}, "site at the brink": {"energy_over_the_terrace_site_eV": 0.341, "nearest_neighbours_A": "1 Os at 2.52, 2 Os at 2.56", "distance_beyond_the_edge's_row_A": -0.66, "height_over_the_edge's_row_A": 1.99, "most_displaced_atom_of_the_slab": "Os, by 0.14 Å", "adatom's_Bader_charge_e": 1.21, "adatom's_Hirshfeld_moment_muB": 0.0, "change_in_the_work_function_eV": -0.71, "atoms_around_the_adatom_A": "Hf 0.00 0.00 0.00; Os 0.00 -1.15 -2.25; Os -1.45 1.19 -1.75; Os 1.45 1.19 -1.75; Os -2.74 -1.07 -2.26; Os 2.74 -1.07 -2.26; Os 0.00 0.92 -3.92"}, "saddle of the descent by a hop": {"energy_over_the_terrace_site_eV": 1.158, "nearest_neighbours_A": "2 Os at 2.45", "distance_beyond_the_edge's_row_A": 0.89, "height_over_the_edge's_row_A": 1.84, "most_displaced_atom_of_the_slab": "Os, by 0.05 Å", "adatom's_Bader_charge_e": 1.08, "adatom's_Hirshfeld_moment_muB": 0.0, "change_in_the_work_function_eV": -0.78, "adatom's_rough_share_of_the_motion_along_the_path": 0.97, "atoms_around_the_adatom_A": "Hf 0.00 0.00 0.00; Os 1.40 -0.46 -1.96; Os -1.40 -0.46 -1.96; Os 0.00 -2.62 -2.44; Os 0.00 -0.63 -4.15; Os 1.36 1.72 -3.59; Os -1.37 1.72 -3.59"}, "saddle of the descent by exchange": {"energy_over_the_terrace_site_eV": 1.309, "nearest_neighbours_A": "1 Os at 2.44, 1 Os at 2.54, 1 Os at 2.77", "distance_beyond_the_edge's_row_A": -0.65, "height_over_the_edge's_row_A": 1.52, "most_displaced_atom_of_the_slab": "Os, by 1.26 Å, with its neighbours 1 Os at 2.43, 1 Hf at 2.44, 1 Os at 2.44 Å", "adatom's_Bader_charge_e": 1.31, "adatom's_Hirshfeld_moment_muB": 0.01, "cell's_moment_muB": 0.89, "change_in_the_work_function_eV": -0.54, "adatom's_rough_share_of_the_motion_along_the_path": 0.33, "atoms_around_the_adatom_A": "Hf 0.00 0.00 0.00; Os -0.90 2.02 -1.04; Os 1.15 -1.34 -1.83; Os -1.67 -1.30 -1.79; Os 2.45 0.98 -1.29; Os -3.07 0.93 -1.28; Os 1.08 0.81 -3.46; Os -1.60 0.82 -3.40"}, "site at the step's foot": {"nearest_neighbours_A": "2 Os at 2.64, 3 Os at 2.77", "distance_beyond_the_edge's_row_A": 2.41, "height_over_the_edge's_row_A": 0.1, "most_displaced_atom_of_the_slab": "Os, by 0.09 Å", "adatom's_Bader_charge_e": 1.47, "adatom's_Hirshfeld_moment_muB": 0.0, "change_in_the_work_function_eV": -0.36, "atoms_around_the_adatom_A": "Hf 0.00 0.00 0.00; Os -1.40 -0.19 -2.23; Os 1.40 -0.19 -2.23; Os 0.00 2.16 -1.74; Os -1.36 -2.34 -0.60; Os 1.36 -2.34 -0.60; Os 0.00 -2.51 -2.76; Os -2.74 2.10 -1.79; Os 2.74 2.10 -1.79"}, "saddle along the step's foot": {"energy_over_the_terrace_site_eV": -0.736, "nearest_neighbours_A": "1 Os at 2.47, 3 Os at 2.79", "distance_beyond_the_edge's_row_A": 2.84, "height_over_the_edge's_row_A": 0.04, "most_displaced_atom_of_the_slab": "Os, by 0.12 Å", "adatom's_Bader_charge_e": 1.46, "adatom's_Hirshfeld_moment_muB": 0.0, "change_in_the_work_function_eV": -0.39, "adatom's_rough_share_of_the_motion_along_the_path": 0.95, "atoms_around_the_adatom_A": "Hf 0.00 0.00 0.00; Os 0.00 -0.65 -2.38; Os 0.00 -2.71 -0.65; Os 1.38 1.66 -1.76; Os -1.39 1.66 -1.76; Os 2.73 -0.60 -2.27; Os -2.74 -0.60 -2.27; Os 2.73 -2.75 -0.65; Os -2.73 -2.75 -0.65"}}, "clean_surface": {"work_function_eV": {"r²SCAN+rVV10": 5.12, "PBEsol": 5.11, "RPBE": 4.85}}, "free_atom": {"moment_muB": {"r²SCAN+rVV10": 2.0, "PBEsol": 2.0, "RPBE": 2.0}}, "notes_on_the_results": {"doubts": ["For the site at the brink, the program warned in r²SCAN+rVV10 that it couldn't rule out a lower magnetic state."]}, "run_times": ["r²SCAN+rVV10 relaxation of a bulk metal in the DFT code (2 atoms): 18 s on 8 vCPUs (AMD EPYC).", "r²SCAN+rVV10 relaxation of a clean slab (108 atoms): 120 s on one H100.", "search for sites and paths on the learned potential PET-MAD-S v1.6.0 (109 atoms): 417 s on 8 vCPUs (AMD EPYC).", "r²SCAN+rVV10 single points that steer the search in the DFT code, 5 runs (109 atoms): 28 to 76 s each on one H100.", "search for sites and paths on the learned potential PET-MAD-S v1.6.0, corrected to the DFT points so far, 2 runs (109 atoms): 516 to 530 s each on 8 vCPUs (AMD EPYC).", "r²SCAN+rVV10 points that settle a minimum, and its search for lower states, in the DFT code, 3 runs (109 atoms): 113 to 205 s each on one H100.", "r²SCAN+rVV10 points that settle a saddle, and its search for lower states, in the DFT code, 4 runs (109 atoms): 104 to 217 s each on one H100.", "r²SCAN+rVV10 single point of a clean slab, with the search for lower states, in the DFT code (108 atoms): 113 s on one H100.", "r²SCAN+rVV10 states of a free atom in the DFT code (1 atoms): 61 s on 8 vCPUs (AMD EPYC).", "r²SCAN+rVV10 single points for the adatom's vibrations in the DFT code, 6 runs (109 atoms): 38 to 84 s each on one H100.", "PBEsol relaxation of a bulk metal in the DFT code (2 atoms): 9 s on 8 vCPUs (AMD EPYC).", "PBEsol relaxation of a clean slab, 2 runs (108 atoms): 11 to 28 s each on one H100.", "PBEsol single point of a clean slab, with the search for lower states, in the DFT code (108 atoms): 26 s on one H100.", "PBEsol states of a free atom in the DFT code (1 atoms): 22 s on 8 vCPUs (AMD EPYC).", "PBEsol points that settle a minimum, and its search for lower states, in the DFT code, 3 runs (109 atoms): 33 to 37 s each on one H100.", "PBEsol points that settle a saddle, and its search for lower states, in the DFT code, 4 runs (109 atoms): 39 to 46 s each on one H100.", "RPBE relaxation of a bulk metal in the DFT code (2 atoms): 9 s on 8 vCPUs (AMD EPYC).", "RPBE relaxation of a clean slab, 2 runs (108 atoms): 13 to 44 s each on one H100.", "RPBE single point of a clean slab, with the search for lower states, in the DFT code (108 atoms): 28 s on one H100.", "RPBE states of a free atom in the DFT code (1 atoms): 27 s on 8 vCPUs (AMD EPYC).", "RPBE points that settle a minimum, and its search for lower states, in the DFT code, 3 runs (109 atoms): 36 to 37 s each on one H100.", "RPBE points that settle a saddle, and its search for lower states, in the DFT code, 4 runs (109 atoms): 43 to 70 s each on one H100."]}